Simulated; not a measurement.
{"step": "SiHCl* → SiH* + Cl*", "face": "CoSi₂(111)", "about": "Part of a network of reactions for the thermal atomic layer deposition of CoSi2 on itself. The slab was cut from the crystal at rev-vdW-DF2's lattice (a = 5.349 Å), and is 10.7 Å thick, with its lowest 50% of atoms held and Si outermost. In rev-vdW-DF2 it had the lowest surface energy of 18 endings of 9 low-index faces that aren't polar, each in its smallest cell, at chemical potentials midway between those of the film's equilibria with its two neighbouring solids. In rev-vdW-DF2's tests of this slab with Cl, CO and an adatom, a finer k-mesh than the energies' moved an energy of adsorption by up to 0.02 eV (1.6%), a wider cell (where the site was the same) by 0.01 eV (1.2%), and more held layers by 0.09 eV (7.5%), where the percentages are of those energies' mean size.", "method": "Plane-wave PAW DFT in our DFT code. rev-vdW-DF2 made the structures and vibrations, from starts that learned potentials proposed, and r²SCAN+rVV10, optB88-vdW and RPBE are single points on those structures. optB88-vdW is close kin to rev-vdW-DF2, so their agreement shows little, and RPBE has no dispersion, so it binds large fragments too weakly. A star marks what is adsorbed. Each fragment is alone in its cell on a clean face, where a film that grows is crowded and rough. Energies are electronic, with no zero-point energy unless they say so. The slab is Co36Si72, with its lowest 54 atoms held, in a cell of 1.12 nm² by 27.5 Å, with a dipole correction. Its k-mesh is 2×2 shifted for structures and 3×3 shifted for energies, which are extrapolated from a Gaussian smearing of 0.2 eV. Each energy had a search for lower electronic states. rev-vdW-DF2's also tested for a magnet, and the other methods have spin only where it found one. Wavenumbers are with the slab held still, so by the reduced mass the stretch of a bond to one of its atoms is too low, by up to about half where that atom is much the lighter. Reactants and products are each at their lowest found, and apart, from runs that aren't among those timed here. Atoms count as bonded within 1.22 times the sum of their covalent radii plus 0.1 Å, and hollows of different stacking aren't told apart.", "search": "The learned potential PET-MAD began 18 scans and 40 guesses with the bonds half made, and refined the lowest, which it also tried at 24 other places. Another learned potential climbed from 32 copies of the lowest tops. DFT tried 3 of the lowest paths, and a lower one may exist. Moves between sites and conformers are taken to be faster than the step. One calculator jumped between all these structures, which is the likely cause of any warning on its trajectory's energy.", "known_errors": ["Against 15 barriers of small molecules on Ru, Rh, Ir and NiAl, derived from measurements (three are those of functionals that match molecular beams, one of them RPBE), the mean absolute error was 0.41 eV (46% of the mean size) in rev-vdW-DF2, 0.50 (55%) in r²SCAN+rVV10, 0.35 (39%) in optB88-vdW and 0.16 (18%) in RPBE. On average rev-vdW-DF2 put the 7 from the gas 0.56 eV (77%) too low, the 5 splittings on the surface 0.29 eV (31%) too low and the 3 recombinations 0.28 eV (22%) too high. In rev-vdW-DF2, 29 differences between them of over 0.2 eV (0.87 on average) were 58% off, and 86% had the right sign. So rev-vdW-DF2 missed our pass mark (0.2 eV and 25%, with differences under 50% off and 85% right in sign). RPBE met it. Trends between faces are barely tested. No measured case had a halogen, a precursor or a large ligand, or was on Mo or a silicide.", "A random 162 steps were searched again on PET-MAD alone, about three times as hard and from another seed. In rev-vdW-DF2 its top was over 0.1 eV lower (about 14% of a typical barrier) in 24, and that much higher in 11. Only 10 of the lower ones were converged saddles that lead to the products, and those were at most 0.5 eV lower.", "As a test of the program alone, VASP made r²SCAN+rVV10 single points on the same structures for 1099 steps of smaller fragments without spin. Its barriers differed from our DFT code's by a mean 0.004 eV (0.6% of their mean size), and by at most 0.03."], "outcome": "The top is a saddle that was converged on DFT's forces, with a negative curvature along its mode. DFT relaxations from its two sides gave the structures before and after it. Those could stop at 0.05 eV/Å, so either may be a shelf and no true minimum.", "top_above_the_reactants_eV": {"rev-vdW-DF2": 0.79, "r²SCAN+rVV10": 0.83, "optB88-vdW": 0.79, "RPBE": 0.89, "range": "0.10 eV, 12% of their mean size (0.04 eV without RPBE)"}, "reaction_energy_eV": {"rev-vdW-DF2": 0.06, "r²SCAN+rVV10": -0.2, "optB88-vdW": 0.21, "RPBE": 0.05, "range": "0.41 eV, 315% of their mean size (0.41 eV without RPBE)", "signs": "differ"}, "rates": {"about": "By transition-state theory, at kT/h over the highest in free energy of the top and the two sides, with no tunnelling, diffusion or count of equivalent paths. Where two fragments meet, a constant is per site, and is to be multiplied by both coverages. The adsorbate's atoms vibrate harmonically on a rigid slab, with imaginary modes and those under 50 cm⁻¹ raised to that, which understates the entropy of what is loosely bound.", "°C": [200, 300, 400], "forward": {"rev-vdW-DF2_zero_point_change_to_the_top_eV": -0.04, "rev-vdW-DF2_prefactor_over_the_top_at_300_°C_per_s": "2.8e+12", "log10_rate_constant_per_s": {"rev-vdW-DF2": [4.5, 5.9, 6.9], "r²SCAN+rVV10": [4.0, 5.5, 6.6], "optB88-vdW": [4.5, 5.9, 6.9], "RPBE": [3.3, 5.0, 6.1], "range": [1.2, 0.9, 0.8], "range_without_RPBE": [0.5, 0.4, 0.3]}}, "backward": {"rev-vdW-DF2_zero_point_change_to_the_top_eV": -0.03, "rev-vdW-DF2_prefactor_over_the_top_at_300_°C_per_s": "1.2e+13", "log10_rate_constant_per_s": {"rev-vdW-DF2": [5.7, 7.0, 7.9], "r²SCAN+rVV10": [2.5, 4.4, 5.7], "optB88-vdW": [7.3, 8.3, 9.1], "RPBE": [4.4, 6.0, 7.1], "range": [4.8, 3.9, 3.4], "range_without_RPBE": [4.8, 3.9, 3.4]}}}, "in_rev-vdW-DF2": {"apart": {"SiHCl*": "Si to 1 Co and 2 Si", "Cl*": "Cl to 1 Co and 1 Si", "SiH*": "Si to 3 Co and 4 Si"}, "along_the_path": {"before": {"eV_against_the_top_on_the_structures_mesh": -0.79, "parting_Si1–Cl3_Å": 2.08, "bonded": "Si to 1 Co and 2 Si"}, "top": {"eV_against_the_top_on_the_structures_mesh": 0.0, "parting_Si1–Cl3_Å": 3.05, "bonded": "Si to 1 Co and 2 Si; Cl to 1 Si"}, "after": {"eV_against_the_top_on_the_structures_mesh": -0.02, "parting_Si1–Cl3_Å": 3.41, "bonded": "Si to 1 Co and 2 Si; Cl to 1 Si"}}, "at_the_top": {"bonds_to_the_slab_Å": {"Si1–Co(s)": [2.17], "Si1–Si(s)": [2.42, 2.42], "Cl3–Si(s)": [2.16]}, "own_bonds_Å": {"Si1–H2": 1.49}, "bader_charge_e": -0.42, "bader_charges_e": {"Si1": 0.87, "H2": -0.58, "Cl3": -0.71}, "work_function_eV": {"clean": 5.15, "with_it": 5.01}, "d_band_centre_of_the_bonded_atoms_when_clean_eV": -1.26, "largest_move_of_a_slab_atom_Å": 0.12, "wavenumbers_cm-1": "66i 57 107 183 274 347 412 425 2133", "structure_Å": "Si1 0.00 0.00 1.41; H2 0.02 -0.01 2.90; Cl3 2.54 -1.46 2.24; Co(s) 0.54 -0.31 -0.67; Si(s) -1.49 -1.38 0.10; Si(s) 0.45 1.98 0.10; Si(s) 2.41 -1.39 0.08"}}, "run_times": ["a search for a fragment's poses with the learned potential PET-MAD (111 atoms): 219 s on 16 vCPUs (AMD EPYC).", "a search for a step's saddles with the learned potential PET-MAD (111 atoms): 800 s on 16 vCPUs (AMD EPYC).", "rev-vdW-DF2 search for a saddle and its ends in our DFT code, with the learned potential PET-MAD choosing the steps, 2 runs (111 atoms): 530 to 824 s each on 16 vCPUs (AMD EPYC).", "rev-vdW-DF2 relaxation of a slab in our DFT code (108 atoms): 32 s on 16 vCPUs (AMD EPYC).", "rev-vdW-DF2 single point on a slab in our DFT code, with a search for lower electronic states, 3 runs (108 to 111 atoms): 19 to 343 s each on 16 vCPUs (AMD EPYC).", "r²SCAN+rVV10 single point on a slab in our DFT code, with a search for lower electronic states, 2 runs (108 to 111 atoms): 115 to 253 s each on 16 vCPUs (AMD EPYC).", "optB88-vdW single point on a slab in our DFT code, with a search for lower electronic states, 2 runs (108 to 111 atoms): 45 to 53 s each on 16 vCPUs (AMD EPYC).", "RPBE single point on a slab in our DFT code, with a search for lower electronic states, 2 runs (108 to 111 atoms): 34 to 59 s each on 16 vCPUs (AMD EPYC).", "searches for saddles and their ends with a learned potential, and not DFT (111 atoms): 6 s on one shared H100.", "rev-vdW-DF2 force constants of an adsorbate by finite differences in our DFT code (111 atoms): 390 s on 16 vCPUs (AMD EPYC)."]}